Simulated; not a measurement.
{"formula": "NH4Ho(SO4)2·H2O", "space_group": "P2_1/c", "property": "relaxed structure and formation energy", "method": {"name": "r²SCAN", "program": "our DFT code", "known_error": "On compounds of trivalent lanthanides with 4f in the core in our tests, it missed measured volumes by 1.5% and five formation enthalpies by 0.1 eV per atom on average. Its competing phases and elements may have used any of our builds. Put on one zero, their energies agreed within 0.13 meV per atom in nine of ten, but about one magnetic run in fifty ended in another state."}, "notes": ["The hull is built from a list of measured and predicted phases of these elements, in the same method. Most of those were relaxed by a learned potential and then loosely by DFT, which in a few left the potential's cell as it was.", "The formation energy leaves out zero-point energy, which matters with so much hydrogen, and in our tests those of compounds rich in N–H bonds lay 0.06 to 0.19 eV per atom below their measured enthalpies.", "A label such as H1 counts that element's sites, in the structure's order.", "Our list of phases has no other structure of this formula, so none was compared.", "Ho is calculated as trivalent, with its 4f electrons held in the core, so their moment and levels are left out. Its PAW file is pslibrary's, regenerated with an added f projector that was set by agreement with VASP.", "Holding 4f in the core leaves false steps in formation energy from one lanthanide to the next. In our tests against measurement, and relative to La₂O₃, the sesquioxides in plain r²SCAN are bound too weakly by 0.4 eV for each Pr, 0.25 for Nd and 0.1 for Sm, and too strongly by up to 0.1 for Tb to Er and 0.2 for Tm. Gd's and Lu's, with 4f in the valence, are 0.15 and 0.2 too weak on that scale. The steps are smaller in alloys. The energy above the hull mostly cancels these steps. A frozen 4f shell overstates the lanthanides' contraction. In our r²SCAN tests against measured cells, insulators' volumes were typically 2% too large with Pr or Nd and 1 to 2% too small with Dy to Tm, against 0.5% too large with Y, La or Lu.", "The gap in r²SCAN is usually too narrow, but the 4f levels that are left out, above all Pr's and Tb's, can really lie inside a wide gap, and make the real one narrower still."], "structure": {"cell": {"a": 10.159, "b": 8.322, "c": 10.256, "beta": 119.44}, "sites": [["N", "4e", 0.2079, 0.1677, 0.1771], ["H", "4e", 0.1, 0.1722, 0.1607], ["H", "4e", 0.232, 0.0564, 0.1523], ["H", "4e", 0.2173, 0.2485, 0.6097], ["H", "4e", 0.2834, 0.1985, 0.2868], ["H", "4e", 0.3108, 0.5251, 0.4679], ["H", "4e", 0.4374, 0.5609, 0.6283], ["Ho", "4e", 0.2549, 0.6384, 0.0376], ["S", "4e", 0.0589, 0.6365, 0.1832], ["S", "4e", 0.4944, 0.2062, 0.5989], ["O", "4e", 0.0744, 0.7421, 0.5849], ["O", "4e", 0.0795, 0.7132, 0.3219], ["O", "4e", 0.0946, 0.0654, 0.3945], ["O", "4e", 0.1757, 0.5141, 0.2137], ["O", "4e", 0.3329, 0.5869, 0.5569], ["O", "4e", 0.3758, 0.6231, 0.9004], ["O", "4e", 0.4012, 0.0884, 0.626], ["O", "4e", 0.4035, 0.2079, 0.9583], ["O", "4e", 0.4466, 0.6789, 0.2745]], "relaxed_in": "r²SCAN", "before_relaxation": {"source": "a measured one from the Crystallography Open Database", "space_group": "P2_1/c", "cell": {"a": 10.217, "b": 8.335, "c": 10.345, "beta": 119.71}, "sites": [["N", "4e", 0.2089, 0.159, 0.1817], ["H", "4e", 0.094, 0.194, 0.146], ["H", "4e", 0.196, 0.058, 0.188], ["H", "4e", 0.249, 0.246, 0.685], ["H", "4e", 0.2713, 0.1718, 0.2923], ["H", "4e", 0.352, 0.5542, 0.4518], ["H", "4e", 0.4113, 0.5873, 0.6337], ["Ho", "4e", 0.2557, 0.6393, 0.036], ["S", "4e", 0.0573, 0.6367, 0.1823], ["S", "4e", 0.4962, 0.2044, 0.5998], ["O", "4e", 0.0702, 0.7449, 0.5811], ["O", "4e", 0.0805, 0.7159, 0.3185], ["O", "4e", 0.0947, 0.0657, 0.3911], ["O", "4e", 0.1744, 0.5158, 0.2122], ["O", "4e", 0.3313, 0.5842, 0.5509], ["O", "4e", 0.375, 0.6221, 0.8984], ["O", "4e", 0.4028, 0.0868, 0.6266], ["O", "4e", 0.4081, 0.2113, 0.9602], ["O", "4e", 0.4463, 0.6813, 0.2751]]}}, "values": {"formation_energy_eV_per_atom": -1.579, "energy_above_hull_meV_per_atom": 0, "band_gap_eV": 6.39, "gap_is_direct": true, "least_direct_gap_eV": 6.39, "density_g_per_cm3": 3.46, "volume_Å3_per_atom": 9.94, "magnetic_order_without_4f_moments": "none", "dimensions_of_bonding": 3, "is_polar": false, "nearest_neighbours_Å": {"H–O": 0.97, "N–H": 1.02, "S–O": 1.46, "Ho–O": 2.27}, "neighbours": {"N": "4 H (3 at 1.02 and 1 at 1.03 Å)", "H1 and H4": "1 N at 1.02 to 1.03 Å, facing 1 O at 1.76 to 1.95 Å (N–H···O 165 to 168°)", "H2 and H3": "1 N at 1.02 Å, facing 1 O at 2.10 to 2.23 Å (N–H···O 135 to 150°)", "H5 and H6": "1 O at 0.97 Å, facing 1 O at 2.18 to 2.24 Å (O–H···O 127 to 138°)", "Ho": "8 O at 2.27 to 2.53 Å", "S1 and S2": "4 O at 1.46 to 1.49 Å", "O1, O2, O3, O4, O6, O7 and O9": "1 S at 1.48 to 1.49 Å and 1 Ho at 2.27 to 2.53 Å", "O5": "2 H at 0.97 Å (105° apart) and 1 Ho at 2.40 Å", "O8": "1 S at 1.46 Å"}, "lowest_mixture_of_other_formulas": [{"formula": "(NH4)2SO4", "space_group": "Pna2_1", "share_of_atoms": 0.395, "formation_energy_eV_per_atom": -0.886, "structure_is_from": "the Materials Project"}, {"formula": "Ho2(SO4)3", "space_group": "R-3c", "share_of_atoms": 0.336, "formation_energy_eV_per_atom": -2.338, "structure_is_from": "the Materials Project"}, {"formula": "Ho2(SO4)3·8H2O", "space_group": "C2/c", "share_of_atoms": 0.27, "formation_energy_eV_per_atom": -1.601}], "energy_above_that_mixture_meV_per_atom": -13}, "measured": ["Measured at an unlisted temperature: a = 10.217 Å, b = 8.335 Å, c = 10.345 Å and β = 119.71° (Chemistry of Materials, 2004; COD 4000464). The relaxed volume is 1.3% smaller. In the measured cell, the relaxed fractional coordinates put every atom but H within 0.09 Å of its measured place, and every H within 0.68 Å. A measured place of H is often rough, above all where it was found with X-rays, which hardly see H and put it too near the atom that it is bonded to.", "Measured: volume 10.07 Å³/atom (296 K, diffraction)."], "notes_on_the_results": {"notes": ["DFT reaches this structure both by itself and after a learned potential has taken the relaxation's first steps. No distortion of lower symmetry was looked for, except any that an order of spins or orbitals brings, so the crystal may be unstable against one.", "Through its 8 O, Ho shares an edge with 1 S, and corners with 5 S. Through its 4 O, S1 shares an edge with 1 Ho, and corners with 2 Ho. Through its 4 O, S2 shares corners with 3 Ho. That count leaves out N.", "The formation energy is relative to N₂ molecules, H₂ molecules, hcp Ho (taken without spin, though weak 5d moments would lower that metal by about 20 meV per atom in r²SCAN with 4f frozen), orthorhombic S₈ and O₂ molecules.", "The relaxed crystal is itself among the listed phases, and the Materials Project or the COD lists a sample in its space group.", "No moments survive from a start with parallel spins.", "The band gap is direct, at Γ. The valence bands are as high at a point near k = (0.03, 0, 0.17), to within 0.01 eV. Here k is in the reciprocal axes of the conventional cell."]}, "run_times": {"relaxation_and_ground_state": ["The learned potential PET-OMat, first guess at the structure, which DFT may not use (76 atoms): 29 s on 4 vCPUs (AMD EPYC).", "Our DFT code, r²SCAN single point, 2 runs (76 atoms, 16 k-points, spin-polarised): 21 to 22 s each on 16 vCPUs (AMD EPYC).", "Our DFT code, r²SCAN relaxation, 4 runs (76 atoms): from 14 s (8 k-points, 3 steps) to 43 s (16 k-points, 11 steps) on 16 vCPUs (AMD EPYC), summing to 2.0 min.", "Our DFT code, r²SCAN single point with band energies, 2 runs (76 atoms, 16 k-points): 34 s (bands at 50 k-points) and 39 s (bands at 21 k-points) on 16 vCPUs (AMD EPYC).", "Together these used 65 vCPU-minutes."]}}